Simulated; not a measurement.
{"material": "amorphous SiO₂/largely crystalline HfO₂ with an oxide layer of 75% Tm and 25% In", "family": "dipole layers between amorphous silica and largely crystalline hafnia", "design": {"dopant": "Tm", "codopant": "In", "share": 25}, "added_cations_1e14_per_cm2": {"In": 1.81, "Tm": 5.44}, "method": "Learned potentials made this structure. NEP89 quenched the two films, and PET-MAD relaxed them, and then, with every mass set to 25 u, melted the middle of the stack at 5000 K, held it at 3200 K for 4.5 ps, cooled it to 1400 K in 9 ps and then to 100 K, and relaxed it. r²SCAN in our DFT code at 500 eV (PAW, Γ point, dipole correction) then relaxed it for up to 12 steps, towards 0.12 eV/Å. Atoms tagged 0 stayed where the potentials put them, and those tagged 2 moved as one body. The undoped stacks' and crystalline oxides' values were calculated beforehand in our DFT code, with the same PAW files. A threshold shift is the vacuum step of a blank, which is the same stack with a layer of HfO₂, less this stack's. The learned potential is poor for open 4f shells, so it melted Lu in place of Tm, and only the DFT relaxation tells the two apart. There Tm is trivalent, with its 4f electrons held in the core, so their levels are left out of the gap.", "check_against_measurements": "This method missed its check: for six elements, differences between mean shifts were 0.32 V off, where 0.25 was allowed and predicting no change gives 0.44. That supports a large change's direction, and not its size. The other quantities are unchecked. No measured shift was compared for In. No measured shift was compared for Tm.", "limits": "There is no silicon channel, gate metal or fixed charge, and the layer was put at the interface by hand. The potentials have no explicit long-range electrostatics. PET-MAD's energies favour large dipoles more than r²SCAN's do, so it probably exaggerates differences between layers. The slab's free faces can set its gap. The melt's height is fixed by an assumed volume for each oxide, which the added thickness mostly repeats.", "note": "This is one small glass. Its step scatters from glass to glass by 0.6 to 1.2 V, depending on the layer, so only the mean of many is a prediction. A state's shares are as our DFT code divides it among the atoms, and another division would give other shares.", "caution": "Some of these results are doubtful; see the notes after them.", "zero_of_the_shifts": "The blank only adds HfO₂ to HfO₂, which should shift nothing, yet its vacuum step lies 0.26 ± 0.05 V from that of the stack with no layer, for an unknown cause. So the zero of these shifts is unsure by about that much, and those from the blank were mostly more negative than the measured ones. This layer's mean shift is negative from the blank and positive from the stack with no layer, so the calculation doesn't show which way it moves a threshold.", "threshold_shift_of_all_cells_V": {"mean": -0.171, "standard_error": 0.075, "cells": 128, "mean_from_the_stack_with_no_layer": 0.094}, "r2SCAN": {"vacuum_step_hafnia_less_silica_eV": -2.144, "slab_gap_eV": 1.823, "highest_filled_state_shares": {"O": 0.93, "Si": 0.07, "Hf": 0.0, "Tm": 0.0, "In": 0.0}, "lowest_empty_state_shares": {"O": 0.5, "Si": 0.04, "Hf": 0.0, "Tm": 0.0, "In": 0.45}, "threshold_shift_V": 0.599, "largest_force_left_eV_per_angstrom": 0.066, "dopants": {"In": {"effective_coordination_number": 4.28, "oxygen_bond_angstrom": 2.122, "share_of_its_oxygens_on_Si": 0.78, "share_of_its_oxygens_on_Hf": 0.22}, "Tm": {"effective_coordination_number": 5.26, "oxygen_bond_angstrom": 2.226, "share_of_its_oxygens_on_Si": 0.41, "share_of_its_oxygens_on_Hf": 0.63}}, "Si_O_Si_bridges": 41, "oxygens_on_one_Si": 14, "O_O_bonds": 0}, "structure_from_the_learned_potentials": {"cell_angstrom": [10.5, 10.5, 29.0], "elements": "O Si Si Si O O O Si O O O O O O O Si O O Si Si O O Si O O Si O O Si O Si O Si O Si O O O Si O O O O O Si Si O O O Si O O O O Si O O Si O O O O O Si O Si O Si Si Si O O O O O Hf O Hf O O Hf Hf Hf Hf Hf O O O Hf O O O O Hf O Hf O O O O O O O O O O O O O Hf O Hf Hf O Hf Hf O O O O Hf Hf O O O Hf O O Hf O Hf Hf Hf O O O Hf O O O O Hf O O O O O O Tm O O O In In O Tm O Tm O Tm O Tm O Tm", "tags": "11101010011010101100010010001110100001111110111101101010100001010011101011112111111121212122222122121222122212212221111121112221112222112212212111111111111111111111", "positions_angstrom": [[1.876, 7.954, 12.79], [6.396, 8.296, 10.299], [1.307, 7.086, 11.65], [6.634, 8.382, 7.397], [6.478, 0.206, 12.219], [3.826, 2.789, 8.712], [6.112, 6.674, 10.436], [9.465, 2.589, 8.164], [0.504, 2.255, 7.701], [10.141, 6.905, 11.7], [2.194, 7.372, 7.45], [0.215, 10.23, 7.658], [8.209, 6.651, 13.353], [9.564, 5.928, 5.977], [5.121, 9.078, 10.896], [0.152, 10.073, 6.023], [1.65, 0.561, 12.377], [5.685, 2.354, 13.594], [8.408, 1.641, 5.728], [4.251, 2.934, 7.172], [5.741, 6.997, 7.399], [4.418, 1.204, 10.907], [5.97, 5.375, 7.32], [7.142, 5.053, 6.256], [8.993, 4.526, 11.756], [5.689, 0.572, 5.99], [8.088, 7.968, 6.853], [10.138, 7.206, 8.288], [0.537, 0.841, 11.332], [2.031, 5.661, 11.633], [5.488, 5.208, 10.024], [8.391, 1.663, 7.362], [4.152, 2.68, 10.324], [6.766, 9.087, 8.839], [2.854, 0.858, 6.035], [1.548, 0.157, 5.363], [4.211, 0.313, 5.32], [1.215, 0.85, 9.851], [1.358, 6.853, 8.609], [7.393, 0.45, 14.532], [3.92, 5.553, 9.758], [10.496, 2.312, 11.748], [2.753, 3.377, 10.82], [4.683, 4.481, 6.873], [9.428, 5.766, 12.745], [3.395, 3.922, 16.559], [9.713, 5.816, 16.66], [9.009, 2.57, 9.759], [3.076, 2.492, 6.11], [6.932, 1.385, 13.26], [1.43, 5.296, 9.158], [6.43, 4.784, 8.755], [0.023, 5.431, 13.852], [9.149, 4.119, 7.768], [5.726, 3.614, 14.617], [2.651, 0.53, 7.646], [3.72, 5.459, 16.919], [9.586, 7.378, 6.754], [9.504, 0.503, 5.329], [8.792, 3.213, 5.329], [6.974, 1.133, 5.139], [5.366, 3.742, 10.783], [6.045, 9.573, 6.484], [4.886, 10.408, 11.843], [5.433, 1.809, 7.026], [8.686, 4.574, 6.274], [7.843, 8.446, 11.047], [9.071, 2.938, 11.372], [2.525, 4.894, 10.306], [1.196, 0.878, 8.28], [8.025, 2.193, 12.374], [10.424, 8.464, 5.857], [8.505, 2.76, 20.212], [1.627, 8.068, 15.837], [6.531, 8.469, 14.246], [6.47, 9.54, 15.962], [10.223, 1.389, 22.046], [3.085, 4.057, 19.737], [5.037, 0.07, 19.652], [8.384, 10.489, 19.968], [5.169, 1.395, 18.159], [10.281, 4.119, 19.686], [10.193, 9.311, 19.769], [6.716, 9.348, 19.725], [6.723, 5.168, 23.434], [3.357, 7.932, 18.233], [4.974, 9.12, 23.799], [4.976, 2.764, 20.126], [4.974, 7.752, 22.328], [1.888, 3.862, 16.019], [3.218, 3.917, 21.848], [6.722, 6.636, 22.04], [10.226, 3.917, 21.851], [10.222, 5.166, 23.437], [3.221, 1.388, 22.043], [8.691, 1.359, 18.529], [4.97, 3.87, 23.799], [1.475, 9.116, 23.8], [6.837, 2.842, 18.115], [10.222, 6.636, 22.044], [1.488, 8.412, 20.251], [1.475, 3.87, 23.811], [1.472, 1.059, 23.861], [8.472, 1.063, 23.86], [1.506, 2.8, 20.172], [8.469, 6.314, 23.858], [6.73, 3.915, 21.851], [4.974, 1.061, 23.853], [8.326, 8.726, 16.215], [4.973, 2.502, 22.327], [6.73, 9.165, 21.845], [3.127, 9.234, 16.686], [1.472, 7.751, 22.326], [1.472, 6.313, 23.858], [8.473, 7.753, 22.326], [10.268, 9.464, 16.076], [2.766, 0.02, 18.342], [6.772, 5.978, 16.772], [9.692, 0.775, 16.791], [9.954, 3.084, 18.003], [10.223, 10.413, 23.431], [3.331, 9.194, 19.791], [8.482, 7.974, 20.093], [4.656, 3.199, 15.824], [3.224, 6.637, 22.044], [6.725, 10.416, 23.43], [10.225, 9.166, 21.844], [6.954, 0.313, 17.88], [6.679, 4.043, 19.755], [3.364, 2.929, 17.96], [1.472, 2.504, 22.335], [8.475, 2.506, 22.333], [3.222, 10.413, 23.43], [8.478, 3.871, 23.81], [0.124, 0.641, 19.12], [5.084, 5.254, 19.294], [3.222, 5.165, 23.435], [6.726, 1.387, 22.04], [4.746, 0.215, 16.565], [4.974, 6.313, 23.861], [8.476, 9.12, 23.801], [5.033, 6.765, 17.804], [3.222, 9.165, 21.843], [5.012, 8.036, 20.242], [5.257, 5.038, 14.019], [4.825, 8.141, 16.146], [9.85, 10.181, 11.242], [1.296, 7.759, 10.092], [8.278, 4.272, 16.822], [1.691, 0.108, 15.934], [10.126, 9.385, 14.126], [1.475, 5.168, 19.346], [6.542, 6.461, 14.629], [9.698, 8.503, 10.072], [8.378, 5.121, 19.089], [1.247, 1.551, 17.528], [10.237, 8.489, 17.963], [1.002, 5.883, 15.607], [7.255, 3.725, 15.131], [8.268, 9.078, 13.148], [6.538, 8.203, 18.098], [8.514, 7.192, 17.878], [4.049, 10.108, 13.148], [2.05, 9.735, 13.758]]}, "structure_after_r2SCAN": {"cell_angstrom": [10.5, 10.5, 29.0], "elements": "O Si Si Si O O O Si O O O O O O O Si O O Si Si O O Si O O Si O O Si O Si O Si O Si O O O Si O O O O O Si Si O O O Si O O O O Si O O Si O O O O O Si O Si O Si Si Si O O O O O Hf O Hf O O Hf Hf Hf Hf Hf O O O Hf O O O O Hf O Hf O O O O O O O O O O O O O Hf O Hf Hf O Hf Hf O O O O Hf Hf O O O Hf O O Hf O Hf Hf Hf O O O Hf O O O O Hf O O O O O O Tm O O O In In O Tm O Tm O Tm O Tm O Tm", "tags": "11101010011010101100010010001110100001111110111101101010100001010011101011112111111121212122222122121222122212212221111121112221112222112212212111111111111111111111", "positions_angstrom": [[2.328, 8.054, 12.599], [6.528, 8.328, 10.322], [1.55, 7.227, 11.546], [6.634, 8.382, 7.397], [6.718, 0.491, 12.115], [3.826, 2.789, 8.712], [6.174, 6.713, 10.456], [9.465, 2.589, 8.164], [0.504, 2.255, 7.701], [10.392, 7.198, 11.794], [2.142, 7.291, 7.288], [0.215, 10.23, 7.658], [8.504, 6.77, 13.339], [9.564, 5.928, 5.977], [5.344, 9.16, 11.022], [0.152, 10.073, 6.023], [1.951, 0.628, 12.254], [5.988, 2.573, 13.682], [8.408, 1.641, 5.728], [4.251, 2.934, 7.172], [5.741, 6.997, 7.399], [4.533, 1.259, 10.883], [5.97, 5.375, 7.32], [7.142, 5.053, 6.256], [9.45, 4.712, 11.704], [5.689, 0.572, 5.99], [8.088, 7.968, 6.853], [10.138, 7.206, 8.288], [0.707, 0.881, 11.362], [2.075, 5.718, 11.568], [5.521, 5.262, 10.029], [8.391, 1.663, 7.362], [4.201, 2.724, 10.32], [6.766, 9.087, 8.839], [2.854, 0.858, 6.035], [1.548, 0.157, 5.363], [4.211, 0.313, 5.32], [1.231, 0.85, 9.834], [1.379, 6.823, 8.513], [7.802, 0.728, 14.406], [3.956, 5.603, 9.728], [10.661, 2.336, 11.801], [2.796, 3.415, 10.81], [4.683, 4.481, 6.873], [9.766, 5.933, 12.759], [3.906, 4.35, 16.54], [10.271, 6.377, 16.606], [9.164, 2.64, 9.782], [3.076, 2.492, 6.11], [7.201, 1.62, 13.179], [1.462, 5.288, 9.113], [6.43, 4.784, 8.755], [0.35, 5.656, 13.899], [9.149, 4.119, 7.768], [6.15, 3.897, 14.598], [2.651, 0.53, 7.646], [4.196, 5.909, 16.811], [9.586, 7.378, 6.754], [9.504, 0.503, 5.329], [8.792, 3.213, 5.329], [6.974, 1.133, 5.139], [5.385, 3.808, 10.798], [6.045, 9.573, 6.484], [5.148, 10.564, 11.856], [5.433, 1.809, 7.026], [8.686, 4.574, 6.274], [8.02, 8.477, 10.978], [9.335, 3.111, 11.352], [2.564, 4.917, 10.26], [1.196, 0.878, 8.28], [8.183, 2.56, 12.325], [10.424, 8.464, 5.857], [9.053, 3.411, 20.095], [2.166, 8.476, 15.701], [6.979, 8.755, 14.155], [6.94, 9.912, 15.817], [10.771, 2.116, 21.928], [3.636, 4.686, 19.632], [5.529, 0.723, 19.437], [8.902, 11.129, 19.851], [5.755, 1.977, 17.89], [10.846, 4.726, 19.536], [10.717, 9.952, 19.647], [7.218, 9.989, 19.57], [7.271, 5.895, 23.317], [3.913, 8.499, 18.15], [5.522, 9.847, 23.682], [5.55, 3.435, 20.048], [5.522, 8.479, 22.211], [2.415, 4.193, 15.964], [3.767, 4.644, 21.731], [7.271, 7.363, 21.922], [10.774, 4.644, 21.734], [10.77, 5.893, 23.32], [3.769, 2.115, 21.926], [9.218, 1.964, 18.4], [5.518, 4.598, 23.682], [2.023, 9.844, 23.683], [7.426, 3.423, 17.982], [10.77, 7.363, 21.927], [2.018, 9.069, 20.138], [2.023, 4.597, 23.694], [2.02, 1.786, 23.744], [9.021, 1.79, 23.742], [2.026, 3.47, 20.098], [9.017, 7.042, 23.741], [7.278, 4.642, 21.734], [5.522, 1.788, 23.736], [8.807, 9.199, 16.117], [5.521, 3.229, 22.21], [7.278, 9.892, 21.728], [3.612, 9.733, 16.555], [2.02, 8.478, 22.208], [2.02, 7.04, 23.741], [9.022, 8.48, 22.209], [10.705, 9.979, 15.992], [3.195, 0.541, 18.144], [7.259, 6.464, 16.66], [10.171, 1.325, 16.638], [10.494, 3.668, 17.856], [10.771, 11.14, 23.314], [3.856, 9.839, 19.647], [9.005, 8.632, 19.96], [5.214, 3.531, 15.956], [3.773, 7.364, 21.926], [7.273, 11.144, 23.313], [10.773, 9.893, 21.727], [7.499, 0.876, 17.747], [7.228, 4.641, 19.632], [3.856, 3.44, 17.96], [2.02, 3.231, 22.218], [9.023, 3.233, 22.215], [3.77, 11.14, 23.313], [9.026, 4.598, 23.692], [0.644, 1.267, 18.972], [5.607, 5.87, 19.186], [3.77, 5.893, 23.318], [7.274, 2.115, 21.923], [5.281, 0.641, 16.449], [5.523, 7.04, 23.744], [9.024, 9.847, 23.684], [5.528, 7.288, 17.664], [3.77, 9.892, 21.726], [5.557, 8.741, 20.156], [5.527, 5.269, 14.014], [5.256, 8.546, 15.99], [10.031, 10.196, 11.322], [1.43, 7.795, 9.96], [8.81, 4.817, 16.648], [2.124, 0.53, 15.757], [10.597, 9.6, 14.064], [2.027, 5.781, 19.172], [6.778, 6.768, 14.537], [9.847, 8.606, 9.983], [8.908, 5.731, 18.94], [1.736, 2.097, 17.272], [10.75, 9.08, 17.854], [1.529, 6.302, 15.515], [7.684, 4.129, 15.025], [8.778, 9.134, 13.052], [7.006, 8.755, 17.968], [9.027, 7.739, 17.809], [4.409, 10.319, 13.236], [2.394, 9.811, 13.673]]}, "notes_on_the_results": {"known_limit": "Where our DFT code holds a lanthanide's 4f shell in the core, it uses pslibrary's PAW files with an added f projector. That projector was set by agreement with VASP, so a repeat in VASP isn't wholly independent. "}, "run_times": ["melt and quench of 2 cells with the learned potential PET-MAD, 64 runs (164 atoms): 2,062 to 6,628 s each on 4 vCPUs (AMD EPYC, Intel Xeon).", "r²SCAN relaxation in our DFT code, 128 runs (164 atoms): 166 to 1,168 s each on 16 vCPUs (AMD EPYC, Intel Xeon).", "HSE06 single point in our DFT code, 4 runs (164 atoms): 522 to 1,091 s each on 16 vCPUs (AMD EPYC, Intel Xeon)."]}